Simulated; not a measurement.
{"formula": "Cs2CaCuCl6", "space_group": "I4/mmm", "property": "effective masses", "method": {"name": "r²SCAN+rVV10 without spin–orbit coupling or phonons, as the bare bands' conductivity masses, averaged over each edge's carriers at 300 K", "program": "The DFT code and BoltzTraP2 26.3.1"}, "notes": ["A carrier's mass is the harmonic mean over directions.", "The distance to the next band is the least at one k-point, among the states within 0.1 eV of the edge.", "The masses are averaged over magnetic domains.", "The moments are held in their order, which a real crystal may have lost at 300 K. Another order, even of nearly the same energy, can halve or double a heavy mass.", "Values are capped at 50 mₑ. A heavier mass is only rough, and the interpolation's noise can make it far too light.", "The remaining notes are on the crystal's structure and ground state.", "Without a U, the gap in r²SCAN+rVV10 of a compound with moments on an open d shell can be several times too narrow.", "r²SCAN+rVV10 can choose the wrong magnetic order, or give one to a crystal that really has none."], "caution": "Some of these results are doubtful; see the notes after them.", "structure": {"cell": {"a": 7.38, "c": 10.01}, "sites": [["Cs", "4d", 0, 0.5, 0.25], ["Ca", "2a", 0, 0, 0], ["Cu", "2b", 0, 0, 0.5], ["Cl", "4e", 0, 0, 0.2731], ["Cl", "8h", 0.2569, 0.2569, 0]], "relaxed_in": "r²SCAN+rVV10", "starting_structure": "a calculated one from the Alexandria database"}, "values": {"electron_mass_mₑ": 6.8, "electron_masses_by_direction_mₑ": {"in the ab plane": 7.3, "along c": 5.9}, "electron_density_of_states_mass_mₑ": 4.3, "effective_density_of_conduction_states_at_300_K_per_cm3": 2.3e+20, "distance_to_the_next_conduction_band_of_its_spin_eV": 4.7, "hole_mass_mₑ": 6.9, "hole_masses_by_direction_mₑ": {"in the ab plane": 4.6, "along c": "over 50"}, "hole_density_of_states_mass_mₑ": 8.8, "effective_density_of_valence_states_at_300_K_per_cm3": 6.6e+20, "distance_to_the_next_valence_band_of_its_spin_eV": 0.38}, "ground_state": {"method": "r²SCAN+rVV10", "program": "dft", "energy_above_hull_meV_per_atom": 37, "magnetic_order": "antiferromagnetic"}, "notes_on_the_results": {"notes": ["Holes: 4.62 mₑ in the ab plane and 370 along c, with a harmonic mean of 6.89. Their density-of-states mass, with all bands and valleys, is 8.81 mₑ. At the edge's own wavevector, the next band of its spin lies 0.44 eV lower. Among the states within 0.1 eV of the edge, that vertical distance falls to about 0.38 eV.", "The gap of these bands, 0.60 eV, is well under HSE06's, 2.52, but HSE06 can overstate the gaps of such compounds, so either may be the nearer.", "The magnetic cell is twice as large as the crystal's primitive cell. That folds the bands, so the next band can be the same one, brought from another wavevector."], "on_the_method": {"known_error": "We have no test on magnets or on bands as narrow as its electrons' and holes', whose masses depend strongly on the functional, and whose real carriers often hop as small polarons."}}, "run_times": {"this_property": ["r²SCAN+rVV10 single point with band energies, 5 runs (20 atoms, 108 k-points, spin-polarised): from 55 s (bands at 32 k-points) to 4.7 min (bands at 320 k-points) on 16 vCPUs (Intel Xeon), summing to 13 min.", "BoltzTraP2, band interpolation and Boltzmann transport (20 atoms, 6 bands, 403 irreducible k-points): 3 s on 4 vCPUs (AMD EPYC).", "Together these used 3.5 vCPU-hours."]}}